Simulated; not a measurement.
{"formula": "TaOBr3", "space_group": "C2/m", "property": "lattice thermal conductivity", "of": {"temperature_K": 600}, "method": {"name": "the phonons' Boltzmann equation with three-phonon, four-phonon and isotope scattering, and wave-like tunnelling between branches, on forces from r²SCAN+rVV10", "program": "The DFT code, phono3py 4.13 and FourPhonon 1.3, with our own scripts for the force constants", "known_error": "In our test of r²SCAN+rVV10 near 300 K on 14 crystals of layers or chains, and none of molecules, it was typically a factor of 1.4 from the measured value, and mostly too high."}, "notes": ["The crystal is taken as perfectly ordered, and any mixing of its elements on one kind of site, as in a solid solution, would usually lower the conductivity, and greatly if their masses differ widely.", "The conductivity is a mean over directions, for the perfect lattice as it is at 0 K, whether or not that survives to this temperature.", "The force constants were fitted to the forces in 142 randomly displaced supercells, with Born charges found by perturbation theory with r²SCAN.", "The strongest bonds set the cubic forces' share, which says little of a loosely held atom.", "The carriers' medians are weighted by the heat that each mode carries, and that of the free path needn't be the product of the other two. These medians follow whichever modes still carry the heat, so more scattering can raise them.", "Branches are counted from the lowest at each wavevector.", "The phonons' mesh has 950 wavevectors, and a listed mode's share of the heat is that of all its equivalent wavevectors together. The modes nearest Γ also stand for the longer waves that the mesh misses, so their shares, and those of the lowest frequencies, depend on the mesh. The four-phonon rates are sampled at random, so the lifetime and share of a mode that is scattered mostly that way can be far off.", "Tunnelling between branches is in the conductivity, and is left out of the shares of the heat and of the medians.", "An element's sites are numbered in the order in which the structure lists them.", "Wavevectors q are in the reciprocal axes of the conventional cell.", "The values leave out spin–orbit coupling.", "The remaining notes are on the crystal's structure and ground state.", "The gap of a halide in r²SCAN+rVV10 is typically 25 to 35% too narrow, by our tests."], "caution": "Some of these results are doubtful; see the notes after them.", "values": {"conductivity_W_per_m_K": 1.6, "conductivity_by_axis_W_per_m_K": {"a": null, "b": 4.1, "c": null}, "principal_conductivities_W_per_m_K": [null, null, 4.1], "isotopically_pure_conductivity_W_per_m_K": 1.6, "conductivity_in_100_nm_grains_W_per_m_K": 1.5, "frequency_below_which_heat_is_carried_in_100_nm_grains_cm-1": {"50%": 116, "90%": 716}, "percent_of_heat_by_the_lowest_three_branches_in_100_nm_grains": 20, "lattice_thermal_diffusivity_mm2_per_s": 1.0, "isochoric_heat_capacity_MJ_per_m3_K": 1.56, "heat_carriers": {"median_free_path_nm": 3.7, "median_speed_km_per_s": 5.1, "median_lifetime_ps": 0.93, "percent_of_heat_capacity_that_carries_half_the_heat": 4.8}, "frequency_below_which_heat_is_carried_cm-1": {"50%": 114, "90%": 710}, "percent_of_heat_by_frequency_cm-1": {"0 to 100": 42, "100 to 200": 23, "200 to 300": 8, "300 to 400": 1, "400 to 500": 1, "500 to 600": 6, "600 to 700": 7, "700 to 800": 9, "over 800": 2}, "percent_of_heat_by_branch": {"1": 7, "2": 6, "3": 10, "4": 6, "5": 4, "6": 0, "7 to 30": 67}, "modes_that_carry_the_most_heat": [{"branch": 3, "at": "q = (1/5, 1/19, −1/5)", "equivalent_wavevectors": 4, "frequency_cm-1": 30, "speed_km_per_s": 5.5, "lifetime_ps": 5.2, "percent_of_heat": 1.4}, {"branch": 3, "at": "q = (1/5, 1/19, 0)", "equivalent_wavevectors": 4, "frequency_cm-1": 30, "speed_km_per_s": 5.5, "lifetime_ps": 5.0, "percent_of_heat": 1.3}, {"branch": 3, "at": "q = (0, 1/19, 1/5)", "equivalent_wavevectors": 4, "frequency_cm-1": 31, "speed_km_per_s": 5.3, "lifetime_ps": 4.2, "percent_of_heat": 1.1}, {"branch": 3, "at": "q = (2/5, 1/19, −1/5)", "equivalent_wavevectors": 4, "frequency_cm-1": 32, "speed_km_per_s": 5.3, "lifetime_ps": 4.5, "percent_of_heat": 0.9}, {"branch": 2, "at": "q = (0, 1/19, 0)", "equivalent_wavevectors": 2, "frequency_cm-1": 9, "speed_km_per_s": 1.9, "lifetime_ps": 59, "percent_of_heat": 0.9}, {"branch": 3, "at": "q = (0, 1/19, 0)", "equivalent_wavevectors": 2, "frequency_cm-1": 29, "speed_km_per_s": 5.7, "lifetime_ps": 4.8, "percent_of_heat": 0.6}, {"branch": 3, "at": "q = (1/5, 0, 0)", "equivalent_wavevectors": 2, "frequency_cm-1": 12, "speed_km_per_s": 2.1, "lifetime_ps": 27, "percent_of_heat": 0.6}, {"branch": 3, "at": "q = (2/5, 1/19, 0)", "equivalent_wavevectors": 4, "frequency_cm-1": 33, "speed_km_per_s": 4.8, "lifetime_ps": 3.8, "percent_of_heat": 0.6}], "heat_capacity_weighted_anharmonic_linewidth_percent_of_frequency": 6.3, "that_linewidth_without_four_phonon_scattering_percent": 3.6, "cubic_forces_at_classical_thermal_displacements_percent_of_harmonic": 24, "four_phonon_percent_of_heat_carrying_phonons_scattering": 20, "tunnelling_percent_of_conductivity": 9}, "structure": {"cell": {"a": 13.383, "b": 3.809, "c": 11.617, "beta": 119.37}, "sites": [["Ta", "4i", 0.1233, 0, 0.1949], ["O", "4i", 0.3892, 0, 0.8243], ["Br", "4i", 0.1074, 0, 0.9539], ["Br", "4i", 0.1062, 0, 0.3937], ["Br", "4i", 0.3308, 0, 0.2929]], "relaxed_in": "r²SCAN+rVV10", "starting_structure": "a calculated one from the Open Quantum Materials Database"}, "ground_state": {"method": "r²SCAN+rVV10", "program": "dft", "energy_above_hull_meV_per_atom": 0, "magnetic_order": "none"}, "notes_on_the_results": {"notes": ["The direction of the lowest principal value lies 11° from c.", "The lowest value by direction isn't settled, since much of it is tunnelling between modes, which this method overestimates across weakly bound layers or chains. So only the highest counts as a value. The middle principal value, 0.37, may be too high, since 27% of it is tunnelling between modes, which this method overestimates across weakly bound chains or molecules.", "The conductivity would be 37% higher without four-phonon scattering, and 14% lower in the relaxation-time approximation.", "Our own correction for the longest sound waves, which phono3py's mesh samples poorly, gives 4% of the conductivity.", "The grains' walls are taken to scatter every phonon. The conductivity in grains includes 0.14 W/(m K) of tunnelling, which was calculated again with the walls' scattering added to the modes' widths.", "Tunnelling isn't calculated again for the mean values without four-phonon scattering and with one isotope of each element, but is held at 0.14 W/(m K).", "By the fitted force constants, the lowest optical mode at Γ is 34 cm⁻¹, moving the atoms mostly along a, with 49% of its kinetic energy on Ta and 48% on Br (23% on Br2 and 19% on Br3); and the lowest mode of the waves that double the cell, at q = (0, 0, 1/2), is 10 cm⁻¹, moving the atoms mostly along a, with 50% of its kinetic energy on Br (20% on Br1 and 18% on Br3) and 45% on Ta. Under 40 cm⁻¹ the fit can be off by tens of cm⁻¹, and can hide a weak instability. A mode can be low because its atoms are heavy, so these shares needn't show which atom is held most loosely.", "At 600 K its phonons are strongly damped. Heat then also shifts their frequencies, which is left out, and can change the value by a third or more.", "A separate calculation of its harmonic spectrum, by frozen waves, found no imaginary mode at its own wavevectors."]}, "run_times": {"this_property": ["Drawing of randomly displaced supercells: 1 s on 4 vCPUs (Intel Xeon).", "r²SCAN+rVV10 single point, 100 runs: from 3 s (30 atoms, 2×2×2 k-mesh) to 19 s (50 atoms, 8 k-points) on 16 vCPUs, summing to 13 min.", "r²SCAN+rVV10 single point, 46 runs: from 8 s (30 atoms, 4 k-points) to 48 s (40 atoms, 4 k-points) on 4 vCPUs, summing to 17 min.", "r²SCAN DFPT permittivity and Born charges with their ground state (10 atoms, 81 k-points, further k-points of its own for the field's response): 15 s on 16 vCPUs (AMD EPYC).", "phono3py and FourPhonon, phonon Boltzmann transport with three-phonon scattering and randomly sampled four-phonon processes, after a fit of force constants to given forces (10 atoms, 950 three-phonon q-points): 6.3 min on 16 vCPUs (AMD EPYC).", "Together these used 6.3 vCPU-hours."]}}